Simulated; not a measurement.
{"formula": "Na2SnO3", "space_group": "C2/c", "property": "electronic permittivity and Born charges", "method": {"name": "HSE06 perturbation theory, with the ions held, on the structure from r²SCAN", "program": "dft", "known_error": "In our tests of HSE06 on 19 crystals without moments, the electronic permittivity was typically 2% from the measured one, and at worst 35% too low."}, "notes": ["The indices and the reflectance, at normal incidence, hold well below the gap and above the vibrations, and the polarisability is by Clausius and Mossotti's relation. A single permittivity is a mean over directions, and the single index and the reflectance follow from the mean electronic permittivity. The principal indices are listed lowest first, and the birefringence is their spread.", "Tensors have x along a and y in the plane of a and b, and a Born tensor is that of the atom at its site's listed position, with a row for each direction of the field. An element's sites are numbered in the structure's order.", "The structure's stability wasn't tested in HSE06.", "The values leave out spin–orbit coupling.", "The remaining notes are on the crystal's structure and ground state.", "The gap in r²SCAN is typically 20 to 30% too narrow, by our tests."], "structure": {"cell": {"a": 5.53, "b": 9.587, "c": 11.031, "beta": 99.8}, "sites": [["Na", "4c", 0.25, 0.25, 0], ["Na", "4e", 0, 0.5853, 0.25], ["Na", "8f", 0.2369, 0.4212, 0.4998], ["Sn", "4e", 0, 0.2511, 0.25], ["Sn", "4e", 0, 0.9184, 0.25], ["O", "8f", 0.0954, 0.0847, 0.1438], ["O", "8f", 0.1472, 0.4009, 0.1431], ["O", "8f", 0.1488, 0.2304, 0.6444]], "relaxed_in": "r²SCAN", "starting_structure": "a calculated one from the Materials Cloud three-dimensional crystals database, as copied in the data set Massive Atomic Diversity"}, "values": {"electronic_permittivity": 3.1, "refractive_index": 1.76, "principal_refractive_indices": [1.673, 1.804, 1.804], "birefringence": 0.131, "reflectance_below_the_gap": 0.076, "electronic_polarisability_Å3_per_formula_unit": 7.09, "electronic_permittivity_tensor": [[3.25, 0, 0], [0, 3.25, 0], [0, 0, 2.8]], "born_charges_e": [{"site": "Na1", "mean": 1.11, "tensor": [[1.06, 0.11, 0.01], [0.11, 0.93, -0.02], [-0.01, 0.01, 1.34]]}, {"site": "Na2", "mean": 0.95, "tensor": [[1.09, 0, 0], [0, 1.09, 0], [0, 0, 0.67]]}, {"site": "Na3", "mean": 1.11, "tensor": [[0.97, 0.05, -0.01], [0.05, 1.03, -0.01], [0, 0.01, 1.35]]}, {"site": "Sn1", "mean": 3.65, "tensor": [[4.16, 0, 0.01], [0, 4.18, 0], [-0.01, 0, 2.62]]}, {"site": "Sn2", "mean": 3.65, "tensor": [[4.17, 0, -0.01], [0, 4.17, 0], [0.01, 0, 2.62]]}, {"site": "O1", "mean": -1.93, "tensor": [[-1.62, 0.01, 0.18], [-0.01, -2.51, 0], [0.24, 0, -1.65]]}, {"site": "O2", "mean": -1.94, "tensor": [[-2.3, -0.38, -0.1], [-0.38, -1.86, 0.16], [-0.13, 0.21, -1.67]]}, {"site": "O3", "mean": -1.93, "tensor": [[-2.29, -0.38, -0.08], [-0.4, -1.85, 0.15], [-0.12, 0.2, -1.64]]}]}, "ground_state": {"method": "r²SCAN", "program": "dft", "energy_above_hull_meV_per_atom": 0, "magnetic_order": "none"}, "run_times": {"this_property": ["HSE06 single point (24 atoms, 12 k-points): 15 s on 16 vCPUs (AMD EPYC).", "HSE06 DFPT permittivity and Born charges with their ground state (24 atoms, 12 k-points, further k-points of its own for the field's response): 76 s on 16 vCPUs (AMD EPYC).", "Together these used 24 vCPU-minutes."]}}